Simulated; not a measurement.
{"formula": "Ca2MnPd5Cu2", "space_group": "P4/mbm", "property": "Bader charges", "method": {"name": "r²SCAN, with Bader's analysis of the density", "program": "our DFT code", "known_error": "In our tests on over 100 crystals, our DFT code's and VASP's mean charges of an element differed by 0.01 e in the median, and by about 0.3 e at most, in perchlorates, where our DFT code's match a calculation with all the electrons."}, "notes": ["Sites are numbered by element in the order of the structure's list, and are given only where an element's atoms differ by 0.05 e or more.", "A Bader charge is not an oxidation state: in a salt it's usually smaller, and in an alloy it also counts how the atoms share the space.", "Our own script averages the atoms' charges, and gives any maximum of the density on a bond between two like atoms of a non-metal or metalloid to those atoms.", "Electrons between the atoms, as in an electride, count as an atom's unless the density has a maximum there.", "The remaining notes are on the crystal's structure and ground state.", "r²SCAN can give a metal moments that are too large, or that the real one lacks, and can choose the wrong order."], "values": {"mean_charges_e": {"Ca": 1.38, "Mn": 0.81, "Pd": -0.68, "Cu": -0.08}, "charges_of_unlike_sites_e": {"Pd1": -0.61, "Pd2": -0.7}, "mean_basin_volumes_Å3": {"Ca": 12.6, "Mn": 13.6, "Pd": 20.8, "Cu": 13.1}}, "structure": {"cell": {"a": 9.434, "c": 3.788}, "sites": [["Ca", "4g", 0.1751, 0.6751, 0], ["Mn", "2a", 0, 0, 0], ["Pd", "2c", 0, 0.5, 0.5], ["Pd", "8j", 0.0649, 0.2026, 0.5], ["Cu", "4g", 0.3771, 0.8771, 0]], "relaxed_in": "r²SCAN", "starting_structure": "a calculated one from the Alexandria database"}, "ground_state": {"method": "r²SCAN", "program": "our DFT code", "energy_above_hull_meV_per_atom": 65, "magnetic_order": "antiferromagnetic"}, "run_times": {"this_property": ["Our DFT code, r²SCAN single point with Bader charges (40 atoms, 128 k-points, spin-polarised): 65 s on 16 vCPUs (AMD EPYC)."]}}